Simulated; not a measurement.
{"formula": "Na3Ag2Br5", "space_group": "I4/mmm", "property": "effective masses", "method": {"name": "r²SCAN+rVV10 without spin–orbit coupling or phonons, as the bare bands' conductivity masses, averaged over each edge's carriers at 300 K", "program": "The DFT code and BoltzTraP2 26.3.1", "known_error": "In our tests against HSE06 with spin–orbit coupling, r²SCAN's mean masses were 8% off for the electrons of 12 semiconductors and 13% off for the holes of nine, which were mostly too light."}, "notes": ["A carrier's mass is the harmonic mean over directions.", "The distance to the next band is the least at one k-point, among the states within 0.1 eV of the edge.", "Values are capped at 50 mₑ. A heavier mass is only rough, and the interpolation's noise can make it far too light.", "Coordinates of k are in the reciprocal axes of the conventional cell.", "The remaining notes are on the crystal's structure and ground state.", "r²SCAN+rVV10 puts Cu's and Ag's filled d levels too high, so such a compound's gap is typically 1 to 2 eV too narrow, and can close."], "values": {"electron_mass_mₑ": 0.3, "electron_masses_by_direction_mₑ": {"in the ab plane": 0.28, "along c": 0.36}, "electron_density_of_states_mass_mₑ": 0.3, "effective_density_of_conduction_states_at_300_K_per_cm3": 4.1e+18, "conduction_bottom_at": "Γ", "distance_to_the_next_conduction_band_eV": 1.12, "hole_mass_mₑ": 0.67, "hole_masses_by_direction_mₑ": {"in the ab plane": 0.45, "along c": "over 50"}, "hole_density_of_states_mass_mₑ": 3.0, "effective_density_of_valence_states_at_300_K_per_cm3": 1.3e+20, "valence_top_at": "zone-boundary point k = (0.5, 0, 0.5)", "distance_to_the_next_valence_band_eV": 0.0}, "structure": {"cell": {"a": 4.114, "c": 29.094}, "sites": [["Na", "2a", 0, 0, 0], ["Na", "4e", 0, 0, 0.1992], ["Ag", "4e", 0, 0, 0.4009], ["Br", "2b", 0, 0, 0.5], ["Br", "4e", 0, 0, 0.0995], ["Br", "4e", 0, 0, 0.3013]], "relaxed_in": "r²SCAN+rVV10", "starting_structure": "a calculated one, made by putting other elements into a structure from the Materials Project or the Crystallography Open Database and relaxing it with the learned potential PET-OMat"}, "ground_state": {"method": "r²SCAN+rVV10", "program": "dft", "energy_above_hull_meV_per_atom": 8, "magnetic_order": "none"}, "notes_on_the_results": {"notes": ["Holes, whose edge lies at the zone-boundary point k = (0.5, 0, 0.5): 0.45 mₑ in the ab plane and 190 along c, with a harmonic mean of 0.67. Their density-of-states mass, with all bands and valleys, is 3.00 mₑ. Two bands meet at the edge, to within 5 meV."]}, "run_times": {"this_property": ["r²SCAN+rVV10 single point with band energies, 2 runs (10 atoms, 49 k-points): 6 s (bands at 1 k-point) and 10 s (bands at 30 k-points) on 4 vCPUs (Intel Xeon).", "r²SCAN+rVV10 single point with band energies, 5 runs (10 atoms, 49 k-points): from 8 s (bands at 146 k-points) to 29 s (bands at 320 k-points) on 16 vCPUs (Intel Xeon), summing to 77 s.", "BoltzTraP2, band interpolation and Boltzmann transport (10 atoms, 4 bands, 572 irreducible k-points): 12 s on 4 vCPUs (AMD EPYC).", "Together these used 22 vCPU-minutes."]}}